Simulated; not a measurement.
{"formula": "ScMgZn11", "space_group": "C2/m", "property": "electric field gradients and quadrupole couplings", "method": {"name": "r²SCAN", "program": "dft", "known_error": "In our tests on 74 crystals, 83 quadrupole couplings of various elements lay typically 10% from the measured ones, and within 25% four times in five, though small ones can be far off."}, "notes": ["The gradients are for atoms at rest. Vzz is the tensor's principal value of largest size. A coupling is the size of eQVzz/h, for the isotope's tabulated quadrupole moment Q (Stone, IAEA, INDC(NDS)-0833, 2021). A site's number counts its element's sites in the structure's order.", "At Mg, Zn1, Zn2, Zn3 and Zn4, a coarser mesh of k-points may change the gradient by up to a quarter, or by 0.04 × 10²¹ V/m² where it is small."], "values": {"sites": {"Sc": {"Vzz_1e21_V_per_m2": 1.05, "asymmetry": 0.57, "Vzz_axis": "at 74° to its shortest bond (to Zn)", "isotope": "45Sc", "quadrupole_coupling_size_MHz": 5.58, "highest_NQR_line_MHz": 1.15}, "Mg": {"Vzz_1e21_V_per_m2": 0.78, "asymmetry": 0.62, "isotope": "25Mg", "quadrupole_coupling_size_MHz": 3.77, "highest_NQR_line_MHz": 1.06}, "Zn1": {"Vzz_1e21_V_per_m2": -1.33, "asymmetry": 0.57, "isotope": "67Zn", "quadrupole_coupling_size_MHz": 3.92, "highest_NQR_line_MHz": 1.11}, "Zn2": {"Vzz_1e21_V_per_m2": -1.86, "asymmetry": 0.68, "isotope": "67Zn", "quadrupole_coupling_size_MHz": 5.47, "highest_NQR_line_MHz": 1.53}, "Zn3": {"Vzz_1e21_V_per_m2": 1.81, "asymmetry": 0.74, "isotope": "67Zn", "quadrupole_coupling_size_MHz": 5.35, "highest_NQR_line_MHz": 1.48}, "Zn4": {"Vzz_1e21_V_per_m2": 3.62, "asymmetry": 0.77, "isotope": "67Zn", "quadrupole_coupling_size_MHz": 10.7, "highest_NQR_line_MHz": 2.93}}}, "structure": {"cell": {"a": 5.22, "b": 12.208, "c": 6.716, "beta": 112.34}, "sites": [["Sc", "2a", 0, 0, 0], ["Mg", "2c", 0, 0, 0.5], ["Zn", "2d", 0, 0.5, 0.5], ["Zn", "4e", 0.25, 0.25, 0], ["Zn", "8j", 0.0994, 0.3921, 0.2106], ["Zn", "8j", 0.1832, 0.179, 0.3472]], "relaxed_in": "r²SCAN", "starting_structure": "a calculated one from the Alexandria database"}, "ground_state": {"method": "r²SCAN", "program": "dft", "energy_above_hull_meV_per_atom": 61, "magnetic_order": "none"}, "run_times": {"this_property": ["r²SCAN single point with electric field gradients, 2 runs (13 atoms): 20 s (450 k-points) and 33 s (960 k-points) on 16 vCPUs (AMD EPYC)."]}}